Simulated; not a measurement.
{"formula": "La2AuZn", "space_group": "Pmma", "property": "optical response and colour of a metal", "method": {"name": "r²SCAN", "program": "dft", "known_error": "In our tests on 21 metals, its reflectance near 633 nm missed the measured one by 4 percentage points in the median, but by 19 to 28 in copper, TiN and AuAl₂, and in an earlier test by 38 in VN."}, "notes": ["The spectrum is that of independent particles, without local fields or spin–orbit coupling. The free electrons' damping isn't calculated, but taken as 0.1 eV. The transitions between bands are smeared by 0.1 eV, and their lifetimes, which would smooth peaks and dips, are left out.", "A reflectance is a flat surface's at normal incidence, and the colour is that of its mirror reflection in daylight. They and ε are means over polarisations. The film is free-standing and has that mean ε, and the sunlight is AM1.5G. The sphere is far smaller than the wavelength, and a value for a range is a mean over photon energy. The dip is the lowest clear local minimum from 390 to 750 nm, and its place is only rough.", "r²SCAN puts the filled d bands of Au too high, so any transitions from them begin too low, in a true metal by some tenths of an eV. r²SCAN misplaces the f levels of La, so the transitions from or to them are unreliable.", "The lowest plasmon is taken as the first energy at which ε₁ rises through zero with an ε₂ under 2, or under 5 if that zero is sharp. The strongest peak of energy loss can lie far higher. Over 8 eV ε₁ often grazes zero, so the plasmon can be many eV wide, and another zero could have counted. Its energy hasn't been tested against measurement."], "caution": "The crystal's structure or ground state is in some doubt; see the notes after the results.", "values": {"unscreened_plasma_energy_of_free_electrons_eV": 4.03, "least_unscreened_plasma_energy_over_polarisations_eV": 3.79, "polarisation_of_plasmon_and_onset": "none, as they are those of the mean ε", "lowest_plasmon_eV": 11.89, "interband_onset_eV": null, "reflectance_percent": {"450 nm": 57, "550 nm": 65, "633 nm": 59, "650 nm": 58}, "permittivity_at_633_nm": {"ε1": -4.9, "ε2": 20}, "dip_in_reflectance": {"wavelength_nm": 700, "reflectance_percent": 57}, "interband_ε2": {"0.5 eV": 76, "0.75 eV": 40, "1 eV": 28, "1.25 eV": 26, "1.5 eV": 21, "2 eV": 20, "3 eV": 6.2, "5 eV": 8.5}, "plasmonic_quality_−ε1/ε2_at_633_nm": 0.24, "colour_CIELAB": {"L*": 84, "a*": -8, "b*": 5, "C*": 9}, "sunlight_absorbed_by_an_opaque_piece_percent": 37, "daylight_through_a_10_nm_film_percent": 24, "width_of_hyperbolic_range_eV": 0.0, "absorption_of_a_small_sphere_in_water_um2_per_um3": {"400 to 700 nm": 25, "700 to 1350 nm": 5.9}, "mean_interband_ε2_from_800_to_2500_nm": 34}, "structure": {"cell": {"a": 5.302, "b": 3.784, "c": 10.638}, "sites": [["La", "2e", 0.25, 0, 0.1245], ["La", "2e", 0.25, 0, 0.628], ["Au", "2f", 0.25, 0.5, 0.8702], ["Zn", "2f", 0.25, 0.5, 0.3869]], "relaxed_in": "r²SCAN", "starting_structure": "a calculated one from the Alexandria database"}, "ground_state": {"method": "r²SCAN", "program": "dft", "energy_above_hull_meV_per_atom": 24, "magnetic_order": "none"}, "notes_on_the_results": {"notes": ["The free electrons' plasma energy is 4.03 eV (4.2 along a, 4.1 along b and 3.8 along c). The mean ε₁ first rises through zero at 3.65 eV, but with an ε₂ of 5.5 that is too damped to count as a plasmon. The lowest zero that is sharp, or has little loss, is the plasmon at 11.89 eV.", "Up to 8 eV, the mean ε₂ of the transitions between bands has a local peak of 10 at 4.9 eV. It is already over 1 at 0.3 eV, the lowest energy that is looked at, so no onset is given. A clear window, in which it stays under 1 just above the plasmon, is looked for only where the plasmon lies under 5 eV.", "At 633 nm, depending on the polarisation, it reflects 60% along a, 57% along b and 59% along c, a contrast of 3 points.", "Between 0.5 and 5 eV, a small sphere of it in water absorbs with its most prominent peak at 3.31 eV, where its cross-section for each volume is 58 μm² per μm³ and ε is −1.7 + 5.2i. The sphere's plasmon needs ε₁ near −3.5 and a small ε₂.", "The remaining notes are on the crystal's structure and ground state.", "Learned potentials relaxed some other structures of this formula and put them higher, and DFT didn't calculate them, so one may still be lower."]}, "run_times": {"this_property": ["r²SCAN single point with independent-particle optics (8 atoms, 288 k-points, 107 empty bands, k·p interpolation between the k-points): 51 min on 4 vCPUs (AMD EPYC)."]}}